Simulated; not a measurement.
{"formula": "PuSn2", "space_group": "I4_1/amd", "property": "electric field gradients and quadrupole couplings", "method": {"name": "r²SCAN", "program": "dft", "known_error": "In our tests on 74 crystals, none a known magnet or with a U, 83 quadrupole couplings lay typically 10% from the measured ones, but small ones can be far off, and in four salts with nearly degenerate d orbitals Fe's Mössbauer splittings were mostly 1.6 to 3 times too large."}, "notes": ["The gradients are for atoms at rest. Vzz is the tensor's principal value of largest size. A site's number counts its element's sites in the structure's order.", "Spin–orbit coupling is left out, which can move the gradients at and beside Pu and Sn. In our tests it moved some heavy elements' by next to nothing, and Bi's in Bi₂Se₃ by over half.", "The remaining notes are on the crystal's structure and ground state.", "A partly filled 5f shell has several states in r²SCAN, and a calculation can end in one that is up to 0.1 eV per atom above the lowest, with another gap and another ranking of the magnetic orders. In our tests, r²SCAN's volumes for metals with moments on plutonium ran from 6% too small to 10% too large.", "The ground state's moments on plutonium are the spins alone, without the orbital moments that spin–orbit coupling brings. The real moments on plutonium, and their order, may be quite different, and in many such metals they vanish.", "DFT can miss strong correlation in the 5f bands of plutonium, so the real states at the Fermi level may be quite different.", "r²SCAN can give a metal moments that are too large, or that the real one lacks, and can choose the wrong order."], "caution": "Some of these results are doubtful; see the notes after them.", "structure": {"origin_choice": 2, "cell": {"a": 4.613, "c": 29.579}, "sites": [["Pu", "8e", 0, 0.25, 0.2995], ["Sn", "8e", 0, 0.25, 0.1236], ["Sn", "8e", 0, 0.25, 0.7879]], "relaxed_in": "r²SCAN", "starting_structure": "a calculated one from the Materials Project"}, "values": {"sites": {"Pu": {"Vzz_1e21_V_per_m2": null}, "Sn1": {"Vzz_1e21_V_per_m2": 22.8, "asymmetry": 0.03, "Vzz_axis": "at right angles to c"}, "Sn2": {"Vzz_1e21_V_per_m2": 21.2, "asymmetry": 0.95}}}, "ground_state": {"method": "r²SCAN", "program": "dft", "energy_above_hull_meV_per_atom": 10, "magnetic_order": "antiferromagnetic"}, "notes_on_the_results": {"notes": ["In 10²¹ V/m², Vzz comes out as +19.6 (asymmetry 0.02) at Pu. That isn't given as a value, since the f shell may be partly filled, and this calculation can't be relied on for which of its orbitals are filled.", "By Löwdin's projections, Sn1's p orbital along the axis of Vzz holds 0.66 electrons, and the two across it 0.86 each on average; Sn2's p orbital along the axis of Vzz holds 0.69 electrons, and the two across it 0.90 each on average. These counts move charge from anions to cations, so they compare only between sites with like neighbours, and to about 0.03 electron. In our tests such counts followed large changes of a gradient, but not always those of about 10%.", "The gradients are those of the magnetic state, whose order, uneven filling of the orbitals or slight distortion can give a site a gradient or an asymmetry that the structure's symmetry forbids. Where it makes a site's atoms differ, the largest is given. Vzz runs from −20.8 to +21.2 at Sn2 and from −16.2 to +19.6 at Pu.", "Where the asymmetry is near 1, Vzz's sign and axis say little.", "The remaining notes are on the crystal's structure and ground state.", "In its magnetic order, a distortion strains the crystal by up to 0.5% and shifts atoms by up to 0.03 Å, which is averaged out in the structure that is given."]}, "run_times": {"this_property": ["r²SCAN single point with electric field gradients, 2 runs (24 atoms, spin-polarised): 5.5 min (192 k-points) and 12 min (360 k-points) on 16 vCPUs (AMD EPYC).", "r²SCAN single point (24 atoms, 192 k-points, spin-polarised): 8.6 min on 16 vCPUs (AMD EPYC).", "Together these used 6.9 vCPU-hours."]}}